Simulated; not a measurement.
{"formula": "SrPd2Bi2", "space_group": "P2_1/m", "property": "surface energy and work function", "of": {"face": "(0 1 0)", "termination": "SrPd2Bi2, with SrPd2Bi2 at 2.38 Å beneath it as cut"}, "method": {"name": "r²SCAN+rVV10 on a slab", "program": "dft", "known_error": "In our r²SCAN tests, work functions were 0.2 eV too low on average and up to 0.7 (37 faces of 16 crystals), and five elements' mean surface energies within 21% of measurement; compounds' are untested."}, "notes": ["The surface stress is rough: in our test on one face of a metal, it went from 0.8 to 1.9 N/m with the mesh and the thickness.", "The cut breaks 11.4 Sr–Bi (3.57 to 3.72 Å), 11.4 Sr–Pd (3.50 to 3.71 Å), 7.6 Pd–Bi (2.77 to 2.78 Å), 1.9 Bi–Bi (3.40 Å) and 1.9 Pd–Pd (3.02 Å) bonds per nm², for the two new faces together.", "The slab is bare and stoichiometric. A learned potential (PET-OMat) chose its cut and starting positions, from which r²SCAN+rVV10 relaxed it. A reconstruction may have been missed, and no other thickness was tried.", "The values leave out spin–orbit coupling."], "structure": {"cell": {"a": 4.898, "b": 4.765, "c": 10.77, "beta": 91.87}, "sites": [["Sr", "2e", 0.2387, 0.25, 0.238], ["Pd", "2e", 0.2538, 0.25, 0.6292], ["Pd", "2e", 0.8103, 0.25, 0.0001], ["Bi", "2e", 0.2924, 0.25, 0.8795], ["Bi", "2e", 0.7484, 0.25, 0.5041]], "relaxed_in": "r²SCAN+rVV10", "starting_structure": "a calculated one from the Materials Project", "slab": {"atoms": 30, "thickness_A": 14.3, "surface_cell": {"a": 4.9, "b": 10.77, "gamma": 91.9}}}, "values": {"surface_energy_J_per_m2": 0.8, "work_function_eV": 3.98, "tensile_surface_stress_averaged_over_directions_N_per_m": 2.2, "outer_atoms_move_out_from_slab_middle_A": {"Sr": -0.23, "Pd": {"least": -0.44, "greatest": -0.11}, "Bi": 0.3}}, "ground_state": {"method": "r²SCAN+rVV10", "program": "dft", "energy_above_hull_meV_per_atom": 0, "magnetic_order": "none"}, "run_times": {"this_property": ["The learned potential PET-OMat, first guess at the structure, which DFT may not use (10 atoms): 9 s on 4 vCPUs (AMD EPYC).", "The learned potential PET-OMat, screening and relaxations of candidate slabs, 3 runs (at most 112 atoms): from 26 s (1 face) to 3.5 min (15 faces) on 16 vCPUs (Intel Xeon), summing to 4.5 min.", "r²SCAN+rVV10 relaxation in a fixed cell, 4 runs (cell with vacuum): from 20 s (10 atoms, 64 k-points, 4 steps) to 96 s (30 atoms, 32 k-points, 6 steps) on 16 vCPUs (AMD EPYC), summing to 3.9 min.", "r²SCAN+rVV10 single point, 8 runs: from 29 s (10 atoms, 144 k-points, cell with vacuum) to 1.7 min (30 atoms, 72 k-points, cell with vacuum) on 16 vCPUs (AMD EPYC), summing to 6.0 min.", "Together these used 3.9 vCPU-hours.", "These runs were for 4 cuts of its faces together."]}}